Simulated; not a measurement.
{"subject": "A step of wet etching: the Zn–O bond of Zn(OH)(H₂O)₂–OZn(OH)(H₂O)₂, attacked in water by NH₂OH, by its O, with 3 further water molecules", "context": "The cluster is a free molecule that stands for one site of an oxide of In, Ga, Zn or Sn, such as IGZO or ITO, with no lattice to hold it. A metal starts with at most four neighbours here, fewer than it has in many solids, and so may react far more easily than its film. Its levels include its uptake of water, which is taken to be fast, so they aren't like for like with a nonmetal's. It can take up only the case's own few waters, which it shares with any second metal, so it may still have too few. The etchant is met in hydroxylamine strippers. Clusters and etchants are crossed systematically, so this needn't be a workable etch, and one step's rate isn't a film's etch rate.", "cluster_smiles": "[OH][Zn](<-[OH2])(<-[OH2])[O:2][Zn:1]([OH])(<-[OH2])<-[OH2]", "etchant_smiles": "[OH:3]N", "numbered_atoms": "1 is the centre, 2 leaves it, and 3 or an atom like it attacks. Protons on N, O, S and halogens are free to move, so the names are of the starting forms.", "total_charge": 0, "method": {"search": "A learned potential (OrbMol-v2), with a correction for the solvent that we fitted to DFT, searched at random for the complexes, intermediates and saddles, with protons passing directly or by way of the other molecules. It kept only paths on which the named etchant breaks the named bond, though a water may bind the centre too, and which leave the cluster's other bonds whole. So an attack by another of the molecules, on another bond or on a capping group may be faster. It also left out structures with a further bridge to a metal, which can be much lower. Most of that search ran on a quicker network that we taught to copy the potential, which then refined the lowest. A second search tried more of the waters on each metal, and other ways of sharing them and their protons, at the minima and saddles of the likelier paths, and a third did so again at those that then seemed to decide the barrier. DFT converged those that seemed clearly lower, and ωB97M-V chose among them. B3LYP-D4 binds each of a metal's ligands about 10 kJ/mol more weakly than ωB97M-V. That, and its liking for H₃O⁺, were then allowed for in choosing those forms, the paths and the side wells. All structures are closed shells, so no path by way of radicals, or of the solid's own electrons and holes, was searched.", "structures_and_vibrations": "B3LYP-D4 in PySCF, in a C-PCM continuum of water with SMD's radii (but at least 2 Å for metals), then converged the lowest candidates, followed each saddle downhill to both its ends by relaxations in short steps, and gave the vibrations, by differences of its forces. Its basis is def2-SVP on H to F, and def2-TZVP on heavier atoms without the main groups' f functions, with diffuse functions on N, chalcogens and halogens. Every structure, vibration and energy here is from DFT or beyond. ", "energies": "Final energies are single points by PySCF, in the def2-TZVPD basis with density fitting, in SMD's continuum of water at 25 °C, with SMD18's radii for Br and I and at least 2 Å for each metal. Elements past Kr have def2's scalar-relativistic core potentials, and there is no other relativity, no spin–orbit coupling and no counterpoise correction. The second continuum is C-PCM, with 1.2 times the van der Waals radii (1.32 Å for H, and at least 2.4 Å for metals) and no surface tensions. The values in a vacuum are on the same structures. There most ions with two or more negative charges don't bind their last electrons, which only the basis holds in. CCSD(T) is a composite estimate of its basis limit in a vacuum, with ωB97M-V's solvation energy added: Hartree–Fock in quadruple zeta, MP2's correlation extrapolated from triple and quadruple zeta (both by PySCF), and Psi4's DLPNO-CCSD(T) less its local MP2 in triple zeta, with its normal cut-offs, but for a tight one on pairs and looser ones on triples. The bases are jun-cc-pV(n+d)Z for H, B to F and Al to Cl, cc-pwCVnZ for the d block, and aug-cc-pwCVnZ less its highest diffuse shell for the heavier p block, with core potentials from Cu on. The d block's outer cores and the heavier p block's d shells are correlated, and other cores are frozen. On 14 small reactions of ours, the local approximation was 0.014 eV (0.6% of their mean size) from canonical CCSD(T) on average, and at most 0.04 eV (3%), and bound every complex a little too weakly.", "charges_and_bond_orders": "Charges, Wiberg's bond orders (both in intrinsic atomic orbitals) and frontier levels are ωB97M-V's in SMD. Atoms are numbered by their lines in that point's own structure, and angles are in degrees.", "free_energies": "A free energy adds to each method's energy the zero-point and thermal terms of a rigid rotor and harmonic oscillator, with Grimme's free-rotor entropy for soft modes, at 1 mol/L. Each state is the lowest arrangement that was found for it, with no symmetry number or entropy of conformers, so values are for one bond. Changes of conformer and of hydrogen bonds, the moves of protons away from an intermediate's centre or within the reactants' and products' complexes, and a metal's uptake of water are all taken to be fast.", "barriers_and_rates": "The barrier is the largest rise in free energy along the path, from the separate reactants, their complex, or any intermediate that is reached before that rise's top. B3LYP-D4, with estimated thermal terms, judges which minima off the path are so reached. But where such a minimum seemed deep enough to raise the barrier, and its way in lay within about 30 kJ/mol of that top, ωB97M-V at 25 °C settles it for all methods. Every method's barrier is along the path that is lowest by ωB97M-V, which needn't be its own lowest. Rates are Eyring's, with no tunnelling or recrossing. The continuum is that of pure water at 25 °C at every temperature, which is a rough stand-in for a hot or concentrated bath, and its own entropy is counted in the energy. Bringing molecules together costs a gas's entropy here, so a barrier from the separate reactants probably grows too fast with temperature, by roughly 15 kJ/mol in 100 K, and these rates give no reliable activation energy."}, "known_errors": "These calculations missed their check against measurements, in every method. On 31 measured rates of molecules in water, ωB97M-V's barriers are 13 kJ/mol (17%) off on average, which is over a hundredfold in rate. It orders 49 of 53 clearly different pairs of molecules' rates rightly, but its differences are about as far off as the measured ones are large. Against 19 etch rates of Si, Ge and their compounds, each taken as one site's barrier, it's 27 kJ/mol (30%) off, and orders only 16 of 21 clear pairs rightly, so it doesn't predict selectivities. Its 22 activation energies are 30 kJ/mol (51%) too low on average. No molecule tested an oxidation, fluoride's attack on Si, or any bond of Si or Ge but Si–O, and nothing tested HfO₂, ZrO₂, a low-k film or any III–V compound but AlN. For metals, ωB97M-V's barriers are 15 kJ/mol (29%) too low on average for eight exchanges on dissolved Al and Ga. Against nine etch rates of metals' oxides they are 44 (54%) too low, and order only 8 of 14 clear pairs rightly. In our own tests, three new searches in place of the one, with an earlier and less thorough way of following them up, moved 102 barriers by 4 kJ/mol (6%) on average, 13 of them by over 10, and by at most 26. Converging and vibrating the structures again in a triple-zeta basis on every atom moved 21 smaller cases' barriers by 1.2 kJ/mol (1.4%) on average, and by at most 4. The forces leave out the grid's response. Adding it, on a finer grid, moved 34 structures' free energies by 0.3 kJ/mol on average (0.4% of a typical barrier), and by at most 3.", "separate_reactants": {"about": "The zero of every level is the cluster alone at 1 mol/L, and the etchant together with its waters at 1 mol/L, each in the continuum. The cluster's form has OH(Zn) and OH(Zn)(Zn) in place of the named form's O(Zn)(Zn) and OH₂(Zn), since none was found that is clearly lower by ωB97M-V. Its metal has taken up no more water there, so the other levels include any that it then binds.", "cluster": {"centre": "Zn6", "centre's_charge": 1.54, "centre's_neighbours": [{"atoms": "Zn6–O5", "group": "OH(Zn), which leaves", "length_ang": 2.0, "bond_order": 0.16, "charge": -1.17, "hydrogen_bonds_accepted": 0}, {"atoms": "Zn6–O7", "group": "OH", "length_ang": 1.952, "bond_order": 0.21, "charge": -1.08, "hydrogen_bonds_accepted": 1, "angle_from_the_leaving_atom": 105}, {"atoms": "Zn6–O8", "group": "OH₂", "length_ang": 2.078, "bond_order": 0.12, "charge": -0.81, "hydrogen_bonds_accepted": 0, "angle_from_the_leaving_atom": 111}, {"atoms": "Zn6–O9", "group": "OH", "length_ang": 1.949, "bond_order": 0.21, "charge": -1.08, "hydrogen_bonds_accepted": 1, "angle_from_the_leaving_atom": 101}], "highest_filled_eV": -10.229, "lowest_empty_eV": 0.43, "imaginary_modes_counted_as_real_per_cm": ["68i"]}, "etchant_with_its_waters": {"molecules": "H₃NO + 3 H₂O", "highest_filled_eV": -10.059}}, "mechanism": "binding first: the metal takes a new group, beside its waters or in place of one, and the bond breaks afterwards", "lowest_path_found": [{"point": "the reactants' complex", "molecules": "Zn₂H₁₀O₇ + H₃NO + 3 H₂O", "free_energy_at_25_C_kJ_per_mol": {"ωB97M-V": -8.4, "PBE0-D3(BJ)": -16.4, "r²SCAN-D4": -20.4, "LC-ωPBE-D3(BJ)": -7.7, "ωB97M-V in C-PCM": -18.8}, "energy_without_thermal_terms_by_ωB97M-V_kJ_per_mol": -83.0, "centre": "Zn6", "centre's_charge": 1.54, "centre's_neighbours": [{"atoms": "Zn6–O5", "group": "OH(Zn), which leaves", "length_ang": 1.959, "bond_order": 0.19, "charge": -1.17, "hydrogen_bonds_accepted": 0}, {"atoms": "Zn6–O7", "group": "OH₂", "length_ang": 2.046, "bond_order": 0.14, "charge": -0.85, "hydrogen_bonds_accepted": 0, "angle_from_the_leaving_atom": 101}, {"atoms": "Zn6–O8", "group": "OH₂", "length_ang": 2.046, "bond_order": 0.14, "charge": -0.9, "hydrogen_bonds_accepted": 0, "angle_from_the_leaving_atom": 108}, {"atoms": "Zn6–O9", "group": "OH", "length_ang": 1.928, "bond_order": 0.23, "charge": -1.09, "hydrogen_bonds_accepted": 1, "angle_from_the_leaving_atom": 122}]}, {"point": "saddle 1", "what": "Between the two ends of its descents, Zn6–O10 forms.", "unstable_mode_per_cm": "90i", "that_mode_mostly_changes": ["Zn6–O10"], "free_energy_at_25_C_kJ_per_mol": {"ωB97M-V": 16.3, "PBE0-D3(BJ)": 8.2, "r²SCAN-D4": 2.8, "LC-ωPBE-D3(BJ)": 14.8, "ωB97M-V in C-PCM": 12.3}, "energy_without_thermal_terms_by_ωB97M-V_kJ_per_mol": -55.3, "centre": "Zn6", "centre's_charge": 1.54, "centre's_neighbours": [{"atoms": "Zn6–O5", "group": "OH(Zn), which leaves", "length_ang": 1.978, "bond_order": 0.17, "charge": -1.12, "hydrogen_bonds_accepted": 1}, {"atoms": "Zn6–O7", "group": "OH", "length_ang": 1.918, "bond_order": 0.25, "charge": -1.1, "hydrogen_bonds_accepted": 1, "angle_from_the_leaving_atom": 122}, {"atoms": "Zn6–O8", "group": "OH₂", "length_ang": 2.033, "bond_order": 0.15, "charge": -0.87, "hydrogen_bonds_accepted": 0, "angle_from_the_leaving_atom": 109}, {"atoms": "Zn6–O9", "group": "OH₂", "length_ang": 2.114, "bond_order": 0.11, "charge": -0.85, "hydrogen_bonds_accepted": 0, "angle_from_the_leaving_atom": 96}, {"atoms": "Zn6–O10", "group": "O(N)", "length_ang": 2.9, "bond_order": 0, "charge": -0.77, "hydrogen_bonds_accepted": 1, "angle_from_the_leaving_atom": 75}], "other_imaginary_modes_counted_as_real_per_cm": ["14i"]}, {"point": "intermediate 1", "what": "an intermediate with the bond whole, and a new group other than water on the metal", "molecules": "Zn₂H₁₁NO₇ + 4 H₂O", "free_energy_at_25_C_kJ_per_mol": {"ωB97M-V": -8.1, "PBE0-D3(BJ)": -19.1, "r²SCAN-D4": -20.7, "LC-ωPBE-D3(BJ)": -12.2, "ωB97M-V in C-PCM": -14.6}, "energy_without_thermal_terms_by_ωB97M-V_kJ_per_mol": -81.2, "centre": "Zn6", "centre's_charge": 1.54, "centre's_neighbours": [{"atoms": "Zn6–O5", "group": "OH(Zn), which leaves", "length_ang": 1.966, "bond_order": 0.18, "charge": -1.17, "hydrogen_bonds_accepted": 0}, {"atoms": "Zn6–O7", "group": "OH₂", "length_ang": 2.065, "bond_order": 0.13, "charge": -0.85, "hydrogen_bonds_accepted": 0, "angle_from_the_leaving_atom": 105}, {"atoms": "Zn6–O9", "group": "OH", "length_ang": 1.927, "bond_order": 0.23, "charge": -1.11, "hydrogen_bonds_accepted": 1, "angle_from_the_leaving_atom": 112}, {"atoms": "Zn6–O10", "group": "O(N)", "length_ang": 2.008, "bond_order": 0.16, "charge": -0.78, "hydrogen_bonds_accepted": 1, "angle_from_the_leaving_atom": 111}]}, {"point": "saddle 2", "what": "Between the two ends of its descents, Zn6–O5 breaks.", "unstable_mode_per_cm": "83i", "that_mode_mostly_changes": ["O5–Zn6"], "free_energy_at_25_C_kJ_per_mol": {"ωB97M-V": 20.1, "PBE0-D3(BJ)": 13.1, "r²SCAN-D4": 6.6, "LC-ωPBE-D3(BJ)": 22.0, "ωB97M-V in C-PCM": 15.2}, "energy_without_thermal_terms_by_ωB97M-V_kJ_per_mol": -54.1, "centre": "Zn6", "centre's_charge": 1.54, "centre's_neighbours": [{"atoms": "Zn6–O5", "group": "OH(Zn), which leaves", "length_ang": 2.904, "bond_order": 0.03, "charge": -1.09, "hydrogen_bonds_accepted": 1}, {"atoms": "Zn6–O7", "group": "OH₂", "length_ang": 2.043, "bond_order": 0.14, "charge": -0.88, "hydrogen_bonds_accepted": 0, "angle_from_the_leaving_atom": 94}, {"atoms": "Zn6–O8", "group": "OH", "length_ang": 1.923, "bond_order": 0.24, "charge": -1.08, "hydrogen_bonds_accepted": 1, "angle_from_the_leaving_atom": 78}, {"atoms": "Zn6–O9", "group": "OH₂", "length_ang": 2.12, "bond_order": 0.1, "charge": -0.83, "hydrogen_bonds_accepted": 0, "angle_from_the_leaving_atom": 165}, {"atoms": "Zn6–O10", "group": "O(N)", "length_ang": 1.986, "bond_order": 0.19, "charge": -0.78, "hydrogen_bonds_accepted": 1, "angle_from_the_leaving_atom": 76}]}, {"point": "the products' complex", "molecules": "ZnH₈NO₄⁺ + ZnH₅O₄⁻ + 3 H₂O", "free_energy_at_25_C_kJ_per_mol": {"ωB97M-V": 8.7, "PBE0-D3(BJ)": -4.1, "r²SCAN-D4": -5.6, "LC-ωPBE-D3(BJ)": 5.9, "ωB97M-V in C-PCM": 3.7}, "energy_without_thermal_terms_by_ωB97M-V_kJ_per_mol": -67.5, "centre": "Zn6", "centre's_charge": 1.54, "centre's_neighbours": [{"atoms": "Zn6–O5", "group": "OH(Zn), which leaves", "length_ang": 3.503, "bond_order": 0, "charge": -1.02, "hydrogen_bonds_accepted": 2}, {"atoms": "Zn6–O7", "group": "OH₂", "length_ang": 2.046, "bond_order": 0.14, "charge": -0.88, "hydrogen_bonds_accepted": 0}, {"atoms": "Zn6–O8", "group": "OH", "length_ang": 1.909, "bond_order": 0.25, "charge": -1.21, "hydrogen_bonds_accepted": 0}, {"atoms": "Zn6–O9", "group": "OH₂", "length_ang": 2.045, "bond_order": 0.14, "charge": -0.88, "hydrogen_bonds_accepted": 0}, {"atoms": "Zn6–O10", "group": "O(N)", "length_ang": 1.994, "bond_order": 0.17, "charge": -0.84, "hydrogen_bonds_accepted": 0}]}], "barrier": {"at_25_C_kJ_per_mol": {"ωB97M-V": 36.2, "PBE0-D3(BJ)": 32.2, "r²SCAN-D4": 30.2, "LC-ωPBE-D3(BJ)": 34.2, "ωB97M-V in C-PCM": 37.8}, "range_over_the_methods_kJ_per_mol": 7.6, "that_range_as_percent_of_ωB97M-V's_barrier": 21, "by_ωB97M-V_it_runs": "from intermediate 3, a side well that is reached more easily than that top, to saddle 2", "its_parts_by_ωB97M-V_kJ_per_mol": {"energy_in_a_vacuum": 8.7, "the_continuum": 25.2, "zero_point_energy": -0.6, "thermal_enthalpy": -3.3, "minus_T_times_entropy": 6.2}, "the_same_rise_by_the_structures'_B3LYP-D4_kJ_per_mol": 23.1}, "rates": [{"celsius": 25, "barrier_by_ωB97M-V_kJ_per_mol": 36.2, "log10_of_the_rate_per_second_with_1_mol_per_L_of_etchant": {"ωB97M-V": 6.5, "PBE0-D3(BJ)": 7.2, "r²SCAN-D4": 7.5, "LC-ωPBE-D3(BJ)": 6.8, "ωB97M-V in C-PCM": 6.2}}, {"celsius": 80, "barrier_by_ωB97M-V_kJ_per_mol": 37.3, "log10_of_the_rate_per_second_with_1_mol_per_L_of_etchant": {"ωB97M-V": 7.4, "PBE0-D3(BJ)": 8.0, "r²SCAN-D4": 8.2, "LC-ωPBE-D3(BJ)": 7.7, "ωB97M-V in C-PCM": 7.1}}], "another_path": {"mechanism": "binding first: the metal takes a new group, beside its waters or in place of one, and the bond breaks afterwards", "points": ["the reactants' complex", {"point": "saddle 3", "what": "Between the two ends of its descents, Zn6–O10 forms.", "unstable_mode_per_cm": "66i", "that_mode_mostly_changes": ["Zn6–O10"], "free_energy_at_25_C_kJ_per_mol": {"ωB97M-V": 15.1, "PBE0-D3(BJ)": 11.8, "r²SCAN-D4": 4.3, "LC-ωPBE-D3(BJ)": 17.8, "ωB97M-V in C-PCM": 3.7}, "energy_without_thermal_terms_by_ωB97M-V_kJ_per_mol": -57.2, "centre": "Zn6", "centre's_charge": 1.55, "centre's_neighbours": [{"atoms": "Zn6–O5", "group": "OH(Zn), which leaves", "length_ang": 1.984, "bond_order": 0.18, "charge": -1.09, "hydrogen_bonds_accepted": 1}, {"atoms": "Zn6–O7", "group": "OH", "length_ang": 1.944, "bond_order": 0.21, "charge": -1.04, "hydrogen_bonds_accepted": 2, "angle_from_the_leaving_atom": 110}, {"atoms": "Zn6–O8", "group": "OH₂", "length_ang": 2.079, "bond_order": 0.13, "charge": -0.88, "hydrogen_bonds_accepted": 0, "angle_from_the_leaving_atom": 101}, {"atoms": "Zn6–O9", "group": "OH₂", "length_ang": 2.02, "bond_order": 0.16, "charge": -0.85, "hydrogen_bonds_accepted": 0, "angle_from_the_leaving_atom": 116}, {"atoms": "Zn6–O10", "group": "OH(N)", "length_ang": 2.872, "bond_order": 0, "charge": -0.55, "hydrogen_bonds_accepted": 0, "angle_from_the_leaving_atom": 86}]}, {"point": "intermediate 2", "what": "an intermediate with the bond whole, and a new group other than water on the metal", "molecules": "Zn₂H₁₁NO₇ + 4 H₂O", "free_energy_at_25_C_kJ_per_mol": {"ωB97M-V": 1.6, "PBE0-D3(BJ)": -7.6, "r²SCAN-D4": -10.3, "LC-ωPBE-D3(BJ)": 0.6, "ωB97M-V in C-PCM": -1.1}, "energy_without_thermal_terms_by_ωB97M-V_kJ_per_mol": -65.4, "centre": "Zn6", "centre's_charge": 1.54, "centre's_neighbours": [{"atoms": "Zn6–O5", "group": "OH(Zn), which leaves", "length_ang": 1.958, "bond_order": 0.19, "charge": -1.17, "hydrogen_bonds_accepted": 0}, {"atoms": "Zn6–O7", "group": "OH", "length_ang": 1.908, "bond_order": 0.26, "charge": -1.12, "hydrogen_bonds_accepted": 1, "angle_from_the_leaving_atom": 122}, {"atoms": "Zn6–O9", "group": "OH₂", "length_ang": 2.038, "bond_order": 0.14, "charge": -0.85, "hydrogen_bonds_accepted": 0, "angle_from_the_leaving_atom": 102}, {"atoms": "Zn6–O10", "group": "OH(N)", "length_ang": 2.094, "bond_order": 0.11, "charge": -0.61, "hydrogen_bonds_accepted": 0, "angle_from_the_leaving_atom": 104}]}, {"point": "saddle 4", "what": "Between the two ends of its descents, H18 moves from O10 to O4.", "unstable_mode_per_cm": "539i", "that_mode_mostly_changes": ["O4–H18", "O10–H18"], "free_energy_at_25_C_kJ_per_mol": {"ωB97M-V": -4.5, "PBE0-D3(BJ)": -16.7, "r²SCAN-D4": -21.3, "LC-ωPBE-D3(BJ)": -7.4, "ωB97M-V in C-PCM": -10.1}, "energy_without_thermal_terms_by_ωB97M-V_kJ_per_mol": -66.7, "note": "By ωB97M-V, with the thermal terms, it lies under a neighbouring minimum, and so is no barrier from that side.", "centre": "Zn6", "centre's_charge": 1.54, "centre's_neighbours": [{"atoms": "Zn6–O5", "group": "OH(Zn), which leaves", "length_ang": 1.972, "bond_order": 0.18, "charge": -1.17, "hydrogen_bonds_accepted": 0}, {"atoms": "Zn6–O7", "group": "OH", "length_ang": 1.918, "bond_order": 0.24, "charge": -1.1, "hydrogen_bonds_accepted": 1, "angle_from_the_leaving_atom": 119}, {"atoms": "Zn6–O9", "group": "OH₂", "length_ang": 2.057, "bond_order": 0.13, "charge": -0.85, "hydrogen_bonds_accepted": 0, "angle_from_the_leaving_atom": 100}, {"atoms": "Zn6–O10", "group": "OH(N)", "length_ang": 2.036, "bond_order": 0.14, "charge": -0.69, "hydrogen_bonds_accepted": 0, "angle_from_the_leaving_atom": 106}], "other_changing_bonds": [{"atoms": "O4–H18", "length_ang": 1.211, "bond_order": 0.43}, {"atoms": "O10–H18", "length_ang": 1.203, "bond_order": 0.43}]}, "intermediate 1", "saddle 2", "the products' complex"], "barrier_at_25_C_kJ_per_mol": {"ωB97M-V": 36.2, "PBE0-D3(BJ)": 32.2, "r²SCAN-D4": 30.2, "LC-ωPBE-D3(BJ)": 34.2, "ωB97M-V in C-PCM": 37.8}}, "other_minima": [{"point": "intermediate 3", "what": "an intermediate with the bond whole, and a new group other than water on the metal", "molecules": "Zn₂H₁₅NO₉ + 2 H₂O", "free_energy_at_25_C_kJ_per_mol": {"ωB97M-V": -16.1, "PBE0-D3(BJ)": -10.0, "r²SCAN-D4": -23.6, "LC-ωPBE-D3(BJ)": -9.1, "ωB97M-V in C-PCM": -22.6}, "energy_without_thermal_terms_by_ωB97M-V_kJ_per_mol": -88.0, "centre": "Zn6", "centre's_charge": 1.54, "centre's_neighbours": [{"atoms": "Zn6–O5", "group": "OH(Zn), which leaves", "length_ang": 2.083, "bond_order": 0.14, "charge": -1.09, "hydrogen_bonds_accepted": 1}, {"atoms": "Zn6–O7", "group": "OH₂", "length_ang": 2.16, "bond_order": 0.1, "charge": -0.85, "hydrogen_bonds_accepted": 0, "angle_from_the_leaving_atom": 89}, {"atoms": "Zn6–O8", "group": "OH₂", "length_ang": 2.124, "bond_order": 0.13, "charge": -0.86, "hydrogen_bonds_accepted": 0, "angle_from_the_leaving_atom": 99}, {"atoms": "Zn6–N11", "group": "NH₂(O)", "length_ang": 2.178, "bond_order": 0.14, "charge": -0.5, "hydrogen_bonds_accepted": 0, "angle_from_the_leaving_atom": 86}, {"atoms": "Zn6–O13", "group": "OH₂", "length_ang": 2.172, "bond_order": 0.1, "charge": -0.83, "hydrogen_bonds_accepted": 0, "angle_from_the_leaving_atom": 91}, {"atoms": "Zn6–O14", "group": "OH₂", "length_ang": 2.197, "bond_order": 0.09, "charge": -0.8, "hydrogen_bonds_accepted": 0, "angle_from_the_leaving_atom": 175}]}], "ways_into_side_wells": [{"from": "the reactants' complex", "to": "intermediate 3", "point": "saddle 5", "what": "Between the two ends of its descents, Zn6–N11 forms.", "unstable_mode_per_cm": "137i", "that_mode_mostly_changes": ["Zn6–N11"], "free_energy_at_25_C_kJ_per_mol": {"ωB97M-V": 2.7, "PBE0-D3(BJ)": -0.8, "r²SCAN-D4": -5.2, "LC-ωPBE-D3(BJ)": 6.1, "ωB97M-V in C-PCM": -8.1}, "energy_without_thermal_terms_by_ωB97M-V_kJ_per_mol": -69.1, "centre": "Zn6", "centre's_charge": 1.54, "centre's_neighbours": [{"atoms": "Zn6–O5", "group": "OH(Zn), which leaves", "length_ang": 1.988, "bond_order": 0.17, "charge": -1.09, "hydrogen_bonds_accepted": 1}, {"atoms": "Zn6–O7", "group": "OH₂", "length_ang": 2.044, "bond_order": 0.14, "charge": -0.86, "hydrogen_bonds_accepted": 0, "angle_from_the_leaving_atom": 101}, {"atoms": "Zn6–O9", "group": "OH", "length_ang": 1.923, "bond_order": 0.24, "charge": -1.11, "hydrogen_bonds_accepted": 1, "angle_from_the_leaving_atom": 124}, {"atoms": "Zn6–N11", "group": "NH₂(O)", "length_ang": 2.964, "bond_order": 0, "charge": -0.48, "hydrogen_bonds_accepted": 0, "angle_from_the_leaving_atom": 76}, {"atoms": "Zn6–O12", "group": "OH₂", "length_ang": 2.077, "bond_order": 0.12, "charge": -0.87, "hydrogen_bonds_accepted": 0, "angle_from_the_leaving_atom": 104}]}], "net_reaction": {"about": "That bond's reaction with the neutral reagent, between separate molecules in the continuum with no explicit water, each at 1 mol/L but for water, which is pure. The form of [OH][Zn](<-[OH2])(<-[OH2])[O][Zn]([OH])(<-[OH2])<-[OH2] that is used has OH(Zn) and OH(Zn)(Zn) in place of the named form's O(Zn)(Zn) and OH₂(Zn), since none was found that is clearly lower by ωB97M-V. The form of N[O][Zn]([OH])(<-[OH2])<-[OH2] that is used has NH₃(O) and OH(Zn) in place of the named form's NH₂(O) and OH₂(Zn), since none was found that is clearly lower by ωB97M-V. Against eight measured equilibria, ωB97M-V's net reactions are 28 kJ/mol (109%) too favourable for the four in which HF replaces a borate's OH, and 6 (47%) off on average for the rest.", "smiles": "NO + [OH][Zn](<-[OH2])(<-[OH2])[O][Zn]([OH])(<-[OH2])<-[OH2] >> N[O][Zn]([OH])(<-[OH2])<-[OH2] + [OH][Zn]([OH])(<-[OH2])<-[OH2]", "free_energy_at_25_C_kJ_per_mol": {"ωB97M-V": 48.2, "PBE0-D3(BJ)": 51.4, "r²SCAN-D4": 52.3, "LC-ωPBE-D3(BJ)": 48.9, "CCSD(T)": 43.3, "ωB97M-V in C-PCM": 72.7}, "energy_without_thermal_terms_by_ωB97M-V_kJ_per_mol": 67.5}, "other_saddles_or_held_points": {"about": "These are the structures' own B3LYP-D4 energies, with no thermal terms, above the reactants' complex. None is on the paths above.", "list": [{"between": ["intermediate 1", "an intermediate with the bond whole, and a new group other than water on the metal"], "is_a_saddle": true, "energy_kJ_per_mol": 49.4, "changing_bonds_ang": ["O–H 1.11", "N–H 1.26", "O–H 1.25", "O–H 1.33"]}, {"between": ["the products' complex", "an intermediate with the bond whole, and a new group other than water on the metal"], "is_a_saddle": true, "energy_kJ_per_mol": 53.4, "changing_bonds_ang": ["O–Zn 2.93"]}]}, "starts_in_the_search": 9348, "series": ["Zn(OH)(H₂O)₂ bound to a metal through O, in which what changes is the group that leaves", "Zn(OH)(H₂O)₂–OZn(OH)(H₂O)₂ with each etchant"], "structures_ang": {"the separate cluster": ["O -0.605 -3.624 -0.699", "Zn -0.295 -1.828 -0.171", "O -1.988 -0.972 0.653", "O 0.930 -1.546 1.468", "O 0.403 -0.329 -1.268", "Zn 0.330 1.320 -0.140", "O -1.556 1.515 0.321", "O 0.944 2.981 -1.228", "O 1.636 0.887 1.240", "H 0.027 -3.891 -1.382", "H -2.810 -1.234 0.212", "H -1.909 0.059 0.555", "H 1.707 -2.126 1.479", "H 1.834 2.918 -1.614", "H -1.686 2.044 1.121", "H -0.098 -0.233 -2.091", "H 0.359 3.230 -1.963", "H 1.492 1.397 2.049", "H 1.285 -0.569 1.457"], "the reactants' complex": ["O -0.023 1.834 -0.806", "Zn -1.365 0.544 -1.411", "O -3.267 0.815 -1.246", "O -0.818 0.053 -3.374", "O -0.841 -1.151 -0.486", "Zn -0.235 -0.920 1.362", "O -1.989 -1.205 2.376", "O 0.169 1.062 1.666", "O 1.345 -1.801 2.029", "O 3.227 -0.150 1.356", "N 2.858 1.019 2.099", "O 2.345 0.616 -1.230", "O 1.328 -1.372 -2.712", "O -3.980 -0.110 1.082", "H -0.193 2.754 -1.053", "H -3.502 1.750 -1.324", "H -3.719 0.256 0.169", "H -0.011 -0.532 -3.277", "H -1.485 -0.482 -3.833", "H -1.997 -0.834 3.272", "H 1.143 1.133 1.920", "H 0.098 1.496 0.753", "H 3.332 0.958 3.007", "H 1.460 -2.676 1.633", "H 2.517 -0.842 1.600", "H 2.652 0.308 -0.349", "H 3.304 1.797 1.604", "H 1.505 1.127 -1.062", "H 1.795 -0.674 -2.171", "H 1.968 -1.667 -3.377", "H -0.152 -1.576 -1.020", "H -4.694 -0.743 0.915", "H -2.772 -0.787 1.888"], "saddle 1": ["O 1.412 -1.440 1.538", "Zn -0.340 -1.814 0.733", "O -0.771 -3.467 -0.157", "O -1.544 -1.330 2.385", "O -0.740 -0.294 -0.499", "Zn 0.811 0.775 -1.104", "O 0.587 2.438 -2.033", "O 2.361 0.449 0.171", "O 1.484 -0.601 -2.562", "O -0.127 2.126 1.285", "N -1.464 1.954 0.922", "O 0.533 -3.079 -2.403", "O 0.279 0.415 3.223", "O -1.519 3.793 -1.236", "H 1.973 -2.220 1.650", "H 2.449 -0.689 -2.608", "H -0.438 -4.236 0.327", "H -1.009 -0.608 2.833", "H -2.393 -0.928 2.143", "H 1.381 2.987 -1.961", "H 2.504 1.197 0.772", "H 2.060 -0.349 0.772", "H 1.126 -1.535 -2.474", "H -1.566 1.026 0.453", "H -1.270 -0.591 -1.253", "H -2.096 2.004 1.733", "H -1.738 2.684 0.227", "H -0.091 -3.242 -3.126", "H 0.018 -3.276 -1.553", "H 0.886 -0.238 2.803", "H 0.149 1.111 2.496", "H -0.710 3.296 -1.582", "H -2.199 3.682 -1.916"], "intermediate 1": ["O -0.521 2.715 -2.274", "Zn -0.367 1.506 -0.757", "O 1.648 1.832 -0.330", "O -1.320 1.723 0.938", "O -0.637 -0.419 -1.142", "Zn -0.575 -1.783 0.273", "O -2.523 -1.978 0.932", "O -3.590 0.419 0.972", "O 0.280 -3.408 -0.311", "O 0.300 -1.067 1.933", "N -0.368 -0.078 2.659", "O 2.037 2.723 -2.909", "O 2.654 -0.377 0.750", "O 2.606 -2.432 -1.098", "H -1.139 2.376 -2.937", "H 2.065 2.098 -1.183", "H 2.107 1.008 0.006", "H -0.737 0.710 2.019", "H -1.338 2.636 1.259", "H -3.061 -2.584 0.398", "H -2.758 0.991 0.931", "H -2.999 -1.088 0.921", "H 0.381 -4.033 0.420", "H 1.751 -2.876 -0.799", "H 1.038 2.784 -2.787", "H -1.161 -0.482 3.178", "H 0.274 0.328 3.353", "H -4.083 0.621 0.163", "H 2.343 3.637 -3.004", "H 1.835 -0.594 1.265", "H 2.713 -1.104 0.082", "H -0.152 -0.704 -1.929", "H 3.296 -3.103 -0.990"], "saddle 2": ["O 2.331 0.422 4.115", "Zn 1.268 0.129 2.533", "O 0.208 -1.637 2.999", "O 2.141 -0.238 0.794", "O -0.217 1.288 1.981", "Zn -1.517 -0.546 0.143", "O 0.227 -1.434 -0.443", "O -2.062 -1.255 1.845", "O -2.756 -1.424 -1.337", "O -1.667 1.218 -0.757", "N -0.692 2.154 -0.393", "O -1.783 0.226 -3.261", "O 0.881 -0.572 -2.990", "O 1.902 1.307 -1.335", "H 2.833 1.245 4.035", "H 0.084 -1.757 3.952", "H -0.730 -1.545 2.592", "H 2.971 -0.727 0.879", "H 1.030 -1.033 0.047", "H 0.411 -1.271 -1.398", "H -2.567 -2.072 1.721", "H -0.462 1.990 0.656", "H -2.488 -0.995 -2.194", "H -2.616 -2.377 -1.454", "H 1.371 0.158 -2.532", "H 0.187 2.010 -0.930", "H -1.045 3.104 -0.561", "H -0.859 -0.089 -3.362", "H -1.731 0.783 -2.442", "H 1.527 -1.023 -3.553", "H -0.940 1.314 2.622", "H 2.671 1.880 -1.471", "H 2.088 0.768 -0.504"], "the products' complex": ["O 1.498 2.762 2.664", "Zn 0.760 -0.671 1.252", "O 0.985 -2.603 1.139", "O 1.788 0.194 -0.200", "O -1.093 -0.008 1.243", "Zn -1.369 0.531 -2.207", "O -1.206 1.779 -0.594", "O -1.704 1.550 -3.787", "O 0.357 -0.564 -2.201", "O -2.785 -0.743 -1.618", "N -2.478 -1.557 -0.520", "O -0.138 -3.042 -1.168", "O 1.307 2.724 -0.057", "O 1.506 0.123 3.034", "H 1.420 2.857 1.680", "H -1.643 0.990 -4.574", "H 0.498 -3.053 1.843", "H 2.705 -0.113 -0.231", "H -1.436 0.186 2.126", "H -0.344 2.259 -0.535", "H 0.695 3.168 3.025", "H -3.336 -2.007 -0.178", "H 0.984 -0.242 -1.461", "H 0.188 -1.511 -1.965", "H 1.611 1.759 -0.157", "H -1.795 -2.298 -0.787", "H -2.038 -0.995 0.269", "H 0.117 -3.897 -1.543", "H 0.324 -2.962 -0.263", "H 1.877 3.258 -0.631", "H -1.196 1.153 0.213", "H 2.414 -0.150 3.237", "H 1.528 1.123 2.952"], "saddle 3": ["O 2.458 0.059 2.712", "Zn 1.001 -0.815 1.794", "O -0.080 -2.368 2.239", "O 1.847 -1.348 -0.049", "O -0.282 0.578 1.054", "Zn -1.299 -0.237 -0.442", "O -0.080 -0.943 -1.782", "O -1.892 -2.031 0.427", "O -3.065 0.638 -0.887", "O -0.824 2.233 -1.826", "N -1.939 2.948 -1.287", "O 1.163 2.514 -0.084", "O -0.991 -3.443 -1.810", "O 3.957 0.358 0.532", "H 2.849 -0.511 3.389", "H -0.025 2.479 -1.284", "H -0.621 -2.529 -1.976", "H 1.215 -1.155 -0.812", "H 2.634 -0.763 -0.137", "H 0.061 -0.348 -2.532", "H -1.716 -2.716 -0.259", "H -1.231 -2.225 1.187", "H -3.723 0.586 -0.176", "H -2.857 1.635 -1.031", "H -0.418 -2.328 3.144", "H -1.647 3.364 -0.395", "H -2.133 3.728 -1.923", "H 0.674 1.823 0.446", "H 1.180 3.307 0.473", "H -1.652 -3.583 -2.504", "H -0.865 0.923 1.746", "H 4.802 -0.105 0.630", "H 3.502 0.273 1.425"], "intermediate 2": ["O -1.338 2.403 -2.184", "Zn -0.215 1.465 -0.924", "O 1.740 2.157 -1.024", "O -0.641 1.484 1.004", "O -0.115 -0.485 -1.294", "Zn -0.231 -1.801 0.150", "O 0.916 -3.323 0.242", "O -3.127 0.437 0.782", "O -2.246 -1.978 0.400", "O 0.167 -0.685 1.877", "N 1.554 -0.648 2.246", "O -3.725 1.396 -1.719", "O 3.126 0.291 0.222", "O 3.093 -2.288 -1.032", "H -1.324 3.357 -2.016", "H 2.075 2.264 -1.929", "H 2.340 1.487 -0.577", "H -0.111 0.299 1.587", "H -0.443 2.308 1.471", "H 0.542 -4.077 -0.236", "H -2.265 0.901 0.955", "H -2.651 -1.058 0.564", "H -2.512 -2.534 1.149", "H 2.313 -2.707 -0.581", "H -2.838 1.837 -1.924", "H 1.581 -0.230 3.182", "H 1.809 -1.632 2.381", "H -3.416 0.784 -0.100", "H -4.377 2.112 -1.729", "H 3.989 0.551 0.579", "H 2.573 0.004 1.017", "H 0.607 -0.699 -1.901", "H 3.148 -1.393 -0.638"], "saddle 4": ["O -1.339 2.676 -1.930", "Zn -0.181 1.556 -0.874", "O 1.796 2.118 -0.953", "O -0.628 1.577 1.078", "O -0.195 -0.400 -1.192", "Zn -0.180 -1.649 0.334", "O 0.978 -3.176 0.260", "O -3.161 0.505 0.808", "O -2.202 -1.925 0.585", "O 0.173 -0.504 1.981", "N 1.559 -0.430 2.356", "O -3.686 1.511 -1.690", "O 3.133 0.210 0.187", "O 2.967 -2.192 -1.175", "H -1.046 2.710 -2.852", "H 2.134 2.279 -1.847", "H 2.365 1.374 -0.554", "H -0.175 0.582 1.598", "H -0.393 2.373 1.574", "H 0.546 -3.924 -0.177", "H -2.321 0.981 1.011", "H -2.639 -1.016 0.676", "H -2.443 -2.422 1.382", "H 2.234 -2.637 -0.645", "H -2.810 1.993 -1.834", "H 1.588 0.170 3.187", "H 1.795 -1.367 2.699", "H -3.419 0.849 -0.085", "H -4.362 2.205 -1.678", "H 2.587 0.002 1.004", "H 3.755 -2.737 -1.035", "H 0.454 -0.661 -1.860", "H 3.116 -0.628 -0.338"], "intermediate 3": ["O 2.137 -0.522 -1.291", "Zn 2.101 -0.525 0.707", "O 3.480 -1.633 1.503", "O 1.893 1.324 1.413", "O 0.198 -1.242 0.849", "Zn -1.210 0.052 0.023", "O -0.681 1.502 1.533", "O 0.028 1.008 -1.415", "O 0.641 -2.406 -2.316", "O -1.880 -1.578 2.389", "N -2.616 -0.804 1.449", "O 1.375 3.197 -0.372", "O -1.709 -1.422 -1.493", "O -2.815 1.373 -0.688", "H 2.973 -0.266 -1.702", "H 3.574 -1.425 2.444", "H -0.862 -1.827 -1.838", "H 0.336 1.488 1.585", "H 2.429 1.506 2.197", "H -0.915 2.405 1.270", "H 0.374 1.878 -1.103", "H 0.867 0.445 -1.487", "H -3.328 -1.419 1.045", "H 0.859 -3.246 -1.886", "H -0.960 -1.568 1.986", "H -3.115 -0.088 1.986", "H 0.186 -2.057 0.326", "H 1.695 2.544 0.321", "H 2.146 3.382 -0.929", "H 1.291 -1.730 -1.937", "H -2.139 -1.022 -2.265", "H -3.702 0.980 -0.718", "H -2.651 1.697 -1.588"], "saddle 5": ["O 2.595 1.775 -1.356", "Zn 1.987 0.481 -0.075", "O 3.501 -0.960 0.242", "O 1.447 0.768 1.788", "O 0.451 -0.616 -0.747", "Zn -1.368 -0.017 -0.212", "O -1.069 0.419 1.763", "O 0.453 2.548 -2.636", "O -2.996 -0.767 -0.906", "O 0.312 -2.822 0.739", "N -1.006 -2.571 1.247", "O -1.504 1.922 -0.944", "O -3.997 1.410 -1.996", "O 2.231 -1.739 2.504", "H 3.073 2.500 -0.929", "H 3.555 -1.643 -0.446", "H 3.206 -1.423 1.071", "H -1.191 -0.447 2.190", "H 1.796 1.574 2.192", "H -0.058 0.620 1.857", "H 1.309 2.308 -2.150", "H 0.516 3.497 -2.821", "H -3.460 -1.304 -0.248", "H -1.617 -3.265 0.805", "H 0.469 -2.050 0.125", "H -0.961 -2.836 2.235", "H 0.508 -0.795 -1.697", "H -2.371 1.967 -1.416", "H -0.793 2.177 -1.601", "H -4.714 1.786 -1.465", "H -3.770 0.532 -1.560", "H 1.923 -0.797 2.437", "H 1.544 -2.236 2.008"]}, "run_times": ["search by a learned potential (OrbMol-v2) plus a model of solvation (33 atoms): 797 s on 32 vCPUs (AMD EPYC).", "convergence of saddles, with the descents to their ends, by B3LYP-D4 in C-PCM water, in PySCF, 11 runs (33 atoms): 663 to 1,908 s each on 16 vCPUs (AMD EPYC, Intel Xeon).", "relaxation of the lowest candidates by B3LYP-D4 in C-PCM water, in PySCF, 9 runs (33 atoms): 236 to 831 s each on 16 vCPUs (AMD EPYC, Intel Xeon).", "search by a learned potential (OrbMol-v2) plus a model of solvation, 12 runs (5 to 33 atoms): 11 to 2,365 s each on 16 vCPUs (AMD EPYC, Intel Xeon).", "vibrations by B3LYP-D4 in C-PCM water, in PySCF, 13 runs (33 atoms): 1,276 to 2,884 s each on 32 vCPUs (AMD EPYC, Intel Xeon).", "def2-TZVPD single points in PySCF, in four functionals in SMD water, and in ωB97M-V also in C-PCM and a vacuum, 18 runs (33 atoms): 968 to 1,626 s each on 8 vCPUs (AMD EPYC).", "relaxation of the lowest candidates by B3LYP-D4 in C-PCM water, in PySCF (19 atoms): 254 s on 8 vCPUs (AMD EPYC).", "vibrations by B3LYP-D4 in C-PCM water, in PySCF (19 atoms): 961 s on 16 vCPUs (AMD EPYC).", "relaxation of the lowest candidates by B3LYP-D4 in C-PCM water, in PySCF, 8 runs (5 to 14 atoms): 19 to 234 s each on 4 vCPUs (AMD EPYC).", "vibrations by B3LYP-D4 in C-PCM water, in PySCF, 8 runs (5 to 14 atoms): 11 to 372 s each on 4 vCPUs (AMD EPYC, Intel Xeon).", "def2-TZVPD single points in PySCF, in four functionals in SMD water, and in ωB97M-V also in C-PCM and a vacuum, 9 runs (5 to 19 atoms): 28 to 429 s each on 4 vCPUs (AMD EPYC, Intel Xeon).", "search by a learned potential (OrbMol-v2) plus a model of solvation (5 atoms): 72 s on 4 vCPUs (AMD EPYC)."]}